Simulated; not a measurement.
{"formula": "ZrPd9Sn2", "space_group": "P4/mmm", "property": "relaxed structure and formation energy", "method": {"name": "r²SCAN", "program": "dft", "known_error": "On alloys and other crystals with few anions or none in our tests, it missed measured formation enthalpies by 0.05 eV per atom and volumes by 1.5% on average. Its competing phases and elements may have used any of our builds. Put on one zero, their energies agreed within 0.13 meV per atom in nine of ten, but about one magnetic run in fifty ended in another state."}, "notes": ["A learned potential took the relaxation's first steps, and DFT finished it. No distortion of lower symmetry was looked for, except any that an order of spins or orbitals brings, so the crystal may be unstable against one.", "The values with spin–orbit coupling rest on a further run, with no atom moved. All the others leave it out.", "The hull is built from a list of measured and predicted phases of these elements, in the same method. Most of those were relaxed by a learned potential and then loosely by DFT, which in a few left the potential's cell as it was.", "In our tests the cohesive energies of 22 transition metals missed by 0.4 eV per atom on average, and a compound carries its elements' errors in proportion.", "The states at the Fermi level are averaged over about 0.1 eV.", "A label such as Pd1 counts that element's sites, in the structure's order.", "The formation energy is relative to ω-Zr (lower in r²SCAN than its usual form), fcc Pd (ferromagnetic in r²SCAN, unlike the real metal; the moments lower that metal by about 10 meV per Pd atom) and grey Sn.", "Our list of phases has no other structure of this formula, so none was compared.", "r²SCAN puts grey tin, the reference for Sn, about 0.1 eV per atom too far below white tin, the metal (against the real difference in Mehl et al., arXiv:2010.07168). So a metal's formation energy can be about 0.1 eV too high for each Sn atom, as our fit to measured intermetallics also finds, with a wide scatter. That changes its energy above the hull only where elemental Sn is a competing phase."], "values": {"formation_energy_eV_per_atom": -0.621, "energy_above_hull_meV_per_atom": 0, "cohesive_energy_eV_per_atom": 4.71, "band_gap_eV": 0.0, "states_at_fermi_level_per_eV_per_atom": 0.21, "unenhanced_sommerfeld_coefficient_mJ_per_K2_per_mol_of_atoms": 0.49, "density_g_per_cm3": 11.12, "volume_Å3_per_atom": 16.01, "magnetic_order": "none", "formation_energy_with_spin_orbit_eV_per_atom": -0.617, "band_gap_with_spin_orbit_eV": 0.0, "states_at_fermi_level_with_spin_orbit_per_eV_per_atom": 0.21, "dimensions_of_bonding": 3, "is_polar": false, "nearest_neighbours_Å": {"Pd–Pd": 2.81, "Zr–Pd": 2.81, "Pd–Sn": 2.82}, "neighbours": {"Zr": "12 Pd (8 at 2.81 and 4 at 2.83 Å) [cuboctahedron]", "Pd1": "8 Pd at 2.81 Å and 4 Zr at 2.83 Å [cuboctahedron]", "Pd2": "4 Sn at 2.82 Å and 8 Pd at 2.83 Å [cuboctahedron]", "Pd3": "8 Pd (4 at 2.83 and 4 at 2.85 Å) and 4 Sn at 2.83 Å [cuboctahedron]", "Pd4": "2 Zr at 2.81 Å, 8 Pd (2 at 2.81, 4 at 2.83 and 2 at 2.85 Å) and 2 Sn at 2.85 Å [cuboctahedron]", "Sn": "12 Pd (4 at 2.82, 4 at 2.83 and 4 at 2.85 Å) [cuboctahedron]"}, "shortest_distances_of_other_pairs_Å": {"Sn–Sn": 3.98}, "lowest_mixture_of_other_formulas": [{"formula": "ZrPd12Sn3", "space_group": "P4/mmm", "share_of_atoms": 0.667, "formation_energy_eV_per_atom": -0.592, "structure_is_from": "Alexandria"}, {"formula": "ZrPd6Sn", "space_group": "P4/mmm", "share_of_atoms": 0.333, "formation_energy_eV_per_atom": -0.678, "structure_is_from": "Alexandria"}], "energy_above_that_mixture_meV_per_atom": -1}, "structure": {"cell": {"a": 4.004, "c": 11.986}, "sites": [["Zr", "1a", 0, 0, 0], ["Pd", "1c", 0.5, 0.5, 0], ["Pd", "2e", 0, 0.5, 0.5], ["Pd", "2h", 0.5, 0.5, 0.3333], ["Pd", "4i", 0, 0.5, 0.1646], ["Sn", "2g", 0, 0, 0.3339]], "relaxed_in": "r²SCAN", "before_relaxation": {"source": "a calculated one from the Alexandria database", "space_group": "P4/mmm", "cell": {"a": 4.039, "c": 12.105}, "sites": [["Zr", "1a", 0, 0, 0], ["Pd", "1c", 0.5, 0.5, 0], ["Pd", "2e", 0, 0.5, 0.5], ["Pd", "2h", 0.5, 0.5, 0.333], ["Pd", "4i", 0, 0.5, 0.1645], ["Sn", "2g", 0, 0, 0.3339]]}}, "notes_on_the_results": {"notes": ["The relaxed crystal is itself among the listed phases, one from Alexandria.", "No lower state came from starting with parallel spins."]}, "run_times": {"relaxation_and_ground_state": ["The learned potential PET-MAD, first guess at the structure, which DFT may not use (12 atoms): 15 s on 4 vCPUs (Intel Xeon).", "r²SCAN single point, 5 runs (12 atoms): from 12 s (243 k-points, light settings) to 28 s (432 k-points) on 4 vCPUs (AMD EPYC), summing to 97 s.", "r²SCAN relaxation (12 atoms, 196 k-points, 5 steps): 12 s on 16 vCPUs (AMD EPYC).", "r²SCAN single point with band energies (12 atoms, 256 k-points, bands at 115 k-points): 15 s on 16 vCPUs (AMD EPYC).", "r²SCAN single point with density of states (12 atoms, 147 k-points, 1,176-point k-mesh for the density of states): 13 s on 16 vCPUs (AMD EPYC).", "r²SCAN+SOC single point with density of states (12 atoms, 147 k-points, 1,176-point k-mesh for the density of states): 27 s on 16 vCPUs (AMD EPYC).", "Together these used 25 vCPU-minutes."]}}